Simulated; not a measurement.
{"formula": "Rb2PbCd2Te4", "space_group": "C2/m", "property": "refractive index and optical absorption", "method": {"name": "r²SCAN with spin–orbit coupling, by independent particles, with the shift that would give HSE06's gap without the coupling, and without excitons, local fields or phonons", "program": "dft", "known_error": "In our tests it missed 15 measured gaps of compounds of Tl, Pb or Bi by 0.4 eV on average, mostly too low, and eight refractive indices were 4% too high."}, "notes": ["Each transition is smeared by 0.1 eV, which limits how well an onset is placed.", "The remaining notes are on the crystal's structure and ground state.", "Without spin–orbit coupling, the gap in r²SCAN+rVV10 of a compound of Pb, Bi or Po can be far wider than the real one, as it is in PbTe and Bi₂Te₃.", "With spin–orbit coupling a gap in r²SCAN+rVV10 is usually too narrow, so it needn't be nearer the real one than the gap without."], "caution": "Some of these results are doubtful; see the notes after them.", "values": {"refractive_index_at_long_wavelengths": 2.73, "electronic_permittivity": 7.47, "refractive_index_at_589_nm": 3.29, "refractive_index_at_589_nm_by_polarisation": {"at 30° from c": 3.19, "at 10° from a": 3.28, "along b": 3.39}, "birefringence_at_long_wavelengths": 0.101, "birefringence_at_589_nm": 0.208, "abbe_number": null, "onset_of_direct_absorption_at_1_per_μm_eV": 1.87, "onset_above_band_gap_eV": 0.25, "onset_of_direct_absorption_at_10_per_μm_eV": 2.41, "direct_absorption_at_589_nm_per_μm": 3.0, "efficiency_of_an_ideal_solar_cell_0.5_μm_thick_by_direct_absorption_percent": 21.6}, "structure": {"cell": {"a": 17.214, "b": 4.634, "c": 8.694, "beta": 109.51}, "sites": [["Rb", "4i", 0.1265, 0, 0.5526], ["Pb", "2a", 0, 0, 0], ["Cd", "4i", 0.3298, 0, 0.0208], ["Te", "4i", 0.2053, 0, 0.1896], ["Te", "4i", 0.4852, 0, 0.2523]], "relaxed_in": "r²SCAN+rVV10", "starting_structure": "a calculated one from the Alexandria database"}, "ground_state": {"method": "r²SCAN+rVV10", "program": "dft", "energy_above_hull_meV_per_atom": 0, "magnetic_order": "none"}, "notes_on_the_results": {"notes": ["Every transition is moved up by 0.34 eV, which without the coupling would make the least direct gap 2.07 eV, as in HSE06. The coupling narrows r²SCAN's least direct gap by 0.28 eV, to 1.45 eV, which the shift makes 1.79 eV. It narrows r²SCAN's band gap by 0.22 eV, and the same change turns the 1.84 eV in HSE06 into 1.62 eV.", "The absorption at 589 nm is rough: near that height above the edge, a sum on this k-mesh without the coupling is up to 40% off the converged absorption. The absorption that is given below without the coupling is the converged one.", "Some polarisation reaches 1 per μm at 1.79 eV, and at 2.09 eV all of them do, a spread of 0.30 eV. The first polarisation lies along b and the last at 53° from a, 90° apart.", "Up to 9 eV, the mean ε₂, smoothed by 0.1 eV, has a peak of 11 at 3.5 eV.", "Light of 589 nm lies above the direct gap, so the index there is the real part of a complex one, which we haven't tested and which can change fast with the wavelength. The mean index rises by 0.3681 from 656 to 486 nm, for an Abbe number of 6.2, which doesn't count, since the crystal absorbs at or near those wavelengths.", "Sunlight (AM1.5G) offers 24.8 mA/cm² above the band gap of 1.62 eV, of which a film 500 nm thick on a mirror, with no reflection at its front, absorbs 17.9 by direct transitions. With only the radiative loss of a perfect absorber with that gap, a film's efficiency would be 21.6%.", "Without the coupling, by the same functional and shift, absorption would reach 1 per μm at 2.39 eV, which is 0.55 eV above its band gap of 1.84 eV; at 589 nm the absorption would be 0.06 per μm and the index 3.04; a film's efficiency would be 11.8%."]}, "run_times": {"this_property": ["r²SCAN single point, 2 runs (9 atoms): 12 s (36 k-points) and 33 s (135 k-points) on 4 vCPUs (Intel Xeon).", "r²SCAN single point with band energies, 3 runs (9 atoms, 36 k-points): from 28 s (bands at 34 k-points) to 42 s (bands at 65 k-points) on 4 vCPUs (Intel Xeon), summing to 1.7 min.", "HSE06 single point with band energies (9 atoms, 60 k-points, bands at 7 k-points): 37 s on 16 vCPUs (Intel Xeon).", "r²SCAN+SOC single point with band energies (9 atoms, 36 k-points, with a search for the band edges over many further k-points): 18 s on 16 vCPUs (Intel Xeon).", "r²SCAN+SOC single point with independent-particle optics (9 atoms, 36 k-points, 972-point k-mesh for the optics, 248 bands): 11 min on 16 vCPUs (Intel Xeon).", "r²SCAN single point with independent-particle optics (9 atoms, 36 k-points, 972-point k-mesh for the optics, 124 bands): 89 s on 16 vCPUs (Intel Xeon).", "r²SCAN single point with independent-particle optics (9 atoms, 60 k-points, 30-point k-mesh for the optics, 124 bands, k·p interpolation between the k-points): 93 s on 4 vCPUs (Intel Xeon).", "Together these used 3.8 vCPU-hours."]}}